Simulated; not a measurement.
{"formula": "Rb3K(CO3)2", "space_group": "P-3m1", "property": "refractive index and optical absorption", "method": {"name": "r²SCAN by independent particles, moved to HSE06's gap, without excitons, local fields, phonons or spin–orbit coupling", "program": "dft", "known_error": "In our tests on 54 crystals with direct gaps over 1.2 eV, it missed the refractive index measured below the gap by 3% on average, while Abbe numbers were about a quarter too high, and absorption near the edge was often only half the measured."}, "notes": ["Local fields, which are strong in a molecule or a molecular ion, would lower the index most along its bonds, and can halve the birefringence, though they hardly changed a carbonate's.", "The remaining notes are on the crystal's structure and ground state.", "The gap in r²SCAN is typically 20 to 30% too narrow, by our tests."], "values": {"refractive_index_at_long_wavelengths": 1.53, "electronic_permittivity": 2.35, "refractive_index_at_589_nm": 1.55, "refractive_index_at_589_nm_by_polarisation": {"across c": 1.58, "along c": 1.47}, "birefringence_at_long_wavelengths": 0.1, "birefringence_at_589_nm": 0.105, "abbe_number": 66, "onset_of_direct_absorption_at_1_per_μm_eV": 6.7, "onset_above_band_gap_eV": 1.57, "onset_of_direct_absorption_at_10_per_μm_eV": 8.26, "direct_absorption_at_589_nm_per_μm": 0, "efficiency_of_an_ideal_solar_cell_0.5_μm_thick_by_direct_absorption_percent": 0.0}, "structure": {"cell": {"a": 5.92, "c": 7.021}, "sites": [["Rb", "1a", 0, 0, 0], ["Rb", "2d", "1/3", "2/3", 0.2866], ["K", "1b", 0, 0, 0.5], ["C", "2d", "1/3", "2/3", 0.7339], ["O", "6i", 0.2073, 0.7927, 0.7323]], "relaxed_in": "r²SCAN", "starting_structure": "a calculated one from the Alexandria database"}, "ground_state": {"method": "r²SCAN", "program": "dft", "energy_above_hull_meV_per_atom": 3, "magnetic_order": "none"}, "notes_on_the_results": {"notes": ["Every transition is moved up by 1.14 eV, which makes the least direct gap 5.14 eV, as in HSE06. That is also its band gap.", "The transition across r²SCAN's least direct gap, at Γ, is forbidden or nearly so: its Kane energy 2|p|²/m is under 0.01 eV. The first transition at that point whose mean Kane energy is 1 eV or more lies 1.54 eV higher.", "Direct absorption that is under 1 per μm, but can still matter in a thick piece, begins at the least direct gap of 5.14 eV.", "Some polarisation reaches 1 per μm at 6.68 eV, and at 7.16 eV all of them do, a spread of 0.47 eV. By axis, it is first reached at 6.68 eV across c and 7.16 eV along c.", "Up to 12 eV, the mean ε₂, smoothed by 0.1 eV, has peaks of 4.8 at 8.8 eV and 1.8 at 10.1 eV.", "The onsets share the error of HSE06's gap. In our tests on crystals other than halides to which it gave 4 to 6 eV, HSE06 missed 14 measured band gaps by 0.4 eV on average, nearly always too narrow, and 28 edges of absorption by as much, either way."]}, "run_times": {"this_property": ["HSE06 single point with band energies (12 atoms, 36 k-points, bands at 3 k-points): 15 s on 16 vCPUs (Intel Xeon).", "r²SCAN single point with independent-particle optics (12 atoms, 100 k-points, 83 bands, k·p interpolation between the k-points): 33 s on 4 vCPUs (Intel Xeon).", "r²SCAN single point with independent-particle optics (12 atoms, 100 k-points, 1 k-point for the optics, 24 empty bands): 11 s on 4 vCPUs (Intel Xeon).", "Together these used 6.9 vCPU-minutes."]}}